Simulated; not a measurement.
{"formula": "Sr3CaAl8", "space_group": "P3m1", "property": "optical response and colour of a metal", "method": {"name": "r²SCAN", "program": "dft", "known_error": "In our tests on 21 metals, its reflectance near 633 nm missed the measured one by 4 percentage points in the median, but by 19 to 28 in copper, TiN and AuAl₂, and in an earlier test by 38 in VN."}, "notes": ["The spectrum is that of independent particles, without local fields or spin–orbit coupling. The free electrons' damping isn't calculated, but taken as 0.1 eV. The transitions between bands are smeared by 0.1 eV, and their lifetimes, which would smooth peaks and dips, are left out.", "A reflectance is a flat surface's at normal incidence, and the colour is that of its mirror reflection in daylight. They and ε are means over polarisations. The film is free-standing and has that mean ε, and the sunlight is AM1.5G. The sphere is far smaller than the wavelength, and a value for a range is a mean over photon energy. The dip is the lowest clear local minimum from 390 to 750 nm, and its place is only rough.", "The lowest plasmon is taken as the first energy at which ε₁ rises through zero with an ε₂ under 2, or under 5 if that zero is sharp. The strongest peak of energy loss can lie far higher. Over 8 eV ε₁ often grazes zero, so the plasmon can be many eV wide, and another zero could have counted. Its energy hasn't been tested against measurement."], "caution": "The crystal's structure or ground state is in some doubt; see the notes after the results.", "structure": {"cell": {"a": 5.803, "c": 9.507}, "sites": [["Sr", "1a", 0, 0, 0], ["Sr", "1a", 0, 0, 0.3673], ["Sr", "1b", "1/3", "2/3", 0.5025], ["Ca", "1b", "1/3", "2/3", 0.8667], ["Al", "1c", "2/3", "1/3", 0.4391], ["Al", "1c", "2/3", "1/3", 0.9346], ["Al", "3d", 0.4981, 0.5019, 0.1809], ["Al", "3d", 0.8341, 0.1659, 0.6881]], "relaxed_in": "r²SCAN", "starting_structure": "a calculated one from the Alexandria database"}, "values": {"unscreened_plasma_energy_of_free_electrons_eV": 4.44, "least_unscreened_plasma_energy_over_polarisations_eV": 3.94, "polarisation_of_plasmon_and_onset": "across c", "lowest_plasmon_eV": 12.55, "interband_onset_eV": null, "reflectance_percent": {"450 nm": 57, "550 nm": 56, "633 nm": 57, "650 nm": 58}, "permittivity_at_633_nm": {"ε1": -4.9, "ε2": 15}, "dip_in_reflectance": {"wavelength_nm": 520, "reflectance_percent": 55}, "interband_ε2": {"0.5 eV": 95, "0.75 eV": 57, "1 eV": 35, "1.25 eV": 26, "1.5 eV": 19, "2 eV": 15, "3 eV": 14, "5 eV": 4.6}, "plasmonic_quality_−ε1/ε2_at_633_nm": 0.33, "colour_CIELAB": {"L*": 80, "a*": 1, "b*": -1, "C*": 1}, "sunlight_absorbed_by_an_opaque_piece_percent": 34, "daylight_through_a_10_nm_film_percent": 27, "width_of_hyperbolic_range_eV": 0.0, "absorption_of_a_small_sphere_in_water_um2_per_um3": {"400 to 700 nm": 17, "700 to 1350 nm": 5.0}, "mean_interband_ε2_from_800_to_2500_nm": 42}, "ground_state": {"method": "r²SCAN", "program": "dft", "energy_above_hull_meV_per_atom": 38, "magnetic_order": "none"}, "notes_on_the_results": {"notes": ["The free electrons' plasma energy is 4.44 eV (4.7 across c and 3.9 along c). The plasmon is given for light polarised across c, where the crystal conducts best. With the transitions between bands, the lowest plasmon lies at 12.55 eV, where that polarisation's ε₁ rises through zero and ε₂, with the free electrons' part, is 0.15.", "For light polarised across c, the ε₂ of the transitions between bands is already over 1 at 0.3 eV, the lowest energy that is looked at, so no onset is given. A clear window, in which it stays under 1 just above the plasmon, is looked for only where the plasmon lies under 5 eV.", "At 633 nm, by axis, ε is −2.5 + 15i across c and −9.6 + 14i along c. Depending on the polarisation, it reflects 53% across c and 65% along c, a contrast of 12 points.", "The absorption of a small sphere of it in water has no strong, clear peak between 0.5 and 5 eV, but rises to 103 μm² per μm³ by 5 eV. The sphere's plasmon needs ε₁ near −3.5 and a small ε₂.", "The remaining notes are on the crystal's structure and ground state.", "Another structure of this formula, one from the Materials Project in space group R3m, lies 19 meV per atom below the crystal."]}, "run_times": {"this_property": ["r²SCAN single point with independent-particle optics (12 atoms, 288 k-points, 132 bands, k·p interpolation between the k-points): 96 s on 4 vCPUs (AMD EPYC)."]}}